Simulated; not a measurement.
{"formula": "Na3H2F", "space_group": "C2/c", "property": "band gap", "method": {"name": "HSE06, without phonons or spin–orbit coupling, but for the values that name the coupling", "program": "dft"}, "notes": ["HSE06's band edges were sought on its k-mesh, at points where the ground state's bands lie at or near their edges, and where its own levels pointed to a narrower gap. So a place that symmetry doesn't fix is usually taken from those bands, and is only rough.", "Coordinates of k are in the reciprocal axes of the conventional cell."], "values": {"band_gap_eV": 5.21, "gap_type": "indirect", "valence_top_at": "near k = (0, 0.38, 0)", "conduction_bottom_at": "near k = (0.71, 0.01, −0.24)", "least_direct_gap_eV": 5.48, "least_direct_gap_at": "near k = (0.7, 0, −0.16)", "band_gap_with_spin_orbit_eV": 5.21}, "structure": {"cell": {"a": 5.786, "b": 9.995, "c": 5.777, "beta": 109.65}, "sites": [["Na", "4c", 0.25, 0.25, 0], ["Na", "8f", 0.2431, 0.0809, 0.5029], ["H", "4e", 0, 0.2489, 0.25], ["H", "4e", 0, 0.5831, 0.25], ["F", "4e", 0, 0.9171, 0.25]], "relaxed_in": "r²SCAN", "starting_structure": "a calculated one from the Alexandria database"}, "ground_state": {"method": "r²SCAN", "program": "dft", "energy_above_hull_meV_per_atom": 6, "band_gap_eV": 4.64, "magnetic_order": "none"}, "notes_on_the_results": {"notes": ["Spin–orbit coupling doesn't change the gap in r²SCAN on this structure, and so is taken not to change HSE06's."], "on_the_method": {"known_error": "In our tests on ten ionic halides to which it gave 4 to 6 eV, HSE06 was 1.1 to 2.6 eV narrower than the measured band gap."}}, "run_times": {"this_property": ["HSE06 single point with band energies (12 atoms, 36 k-points, bands at 6 k-points): 15 s on 16 vCPUs (Intel Xeon).", "r²SCAN+SOC single point with band energies (12 atoms, 63 k-points, with a search for the band edges over many further k-points): 12 s on 16 vCPUs (Intel Xeon).", "Together these used 7.2 vCPU-minutes.", "Of these, the runs added for a study of the band edges with spin–orbit coupling (methods run: r²SCAN+SOC) used 3.2 vCPU-minutes.", "A calculation may also rest on runs that weren't added for it."]}}